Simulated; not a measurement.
{"material": "amorphous Nb₀.₆Hf₀.₄O₁.₄N₀.₆ on GaN", "family": "amorphous insulators on GaN and silicon carbide", "design": {"channel": "GaN", "host": "Nb", "guest": "Hf", "share": 0.4, "nitrogen": 0.3}, "what": "one cell of amorphous Nb₀.₆Hf₀.₄O₁.₄N₀.₆", "formula": "Hf14Nb21N21O49", "method": "Quenched from the melt with the learned potential PET-MAD, which also gave the vibrations, and relaxed with its cell in r²SCAN (our DFT code). The gap with vibrations is from one snapshot, so its difference from the gap at rest is noisy. A gap is at Γ. It passes over one filled level for every 20 anions, and up to as many empty ones that are spread over fewer than ten atoms. Our DFT code is version 0.2.0, and VASP is version 6.6.1, in our patched build r10. PET-MAD gives forces in two ways, as the gradient of its energy and by a quicker direct prediction, which needn't agree with it. This cell was quenched with the gradient, and the glasses in the method's own check against measurements with the direct forces. The optical permittivity is from r²SCAN in VASP.", "check_against_measurements": {"summary": "Barriers for holes were compared with 18 photoemission values from three groups, mostly of simple oxides on GaN. A change of insulator within one group's values was 0.63 eV off, against 1.03 eV for predicting no change, but among the metal oxides alone it was hardly better than predicting no change. Barriers for electrons failed the same check (1.6 eV off, no better than no change), and oxynitrides, the interface's own dipole and the other properties are unchecked.", "properties": {"barrier for holes": {"bar": "missed, with an error in a change of 0.63 eV, where 0.5 was allowed and predicting no change gives 1.03", "least_change_taken_as_resolved": "0.65 eV"}}, "failed": {"barrier for electrons": "an error in a change of 1.63 eV, against a bar of 0.50 and 1.60 for predicting no change"}}, "known_limit": "Against 12 measured cases on GaN and SiC, ten of this method's conduction edges were within about 0.8 eV, as often high as low. MgO's was about 3 eV too low, and that of an oxide of Al and Ti 1.5 eV too high. So a change in the barrier for electrons between insulators was no better than predicting none.", "caveats": ["By our own rule, a cell is partly crystallised if its cations' strongest Bragg peak is over half a perfect crystal's. Glassy ones have 0.15 to 0.4 of it, and some lie between.", "The hybrid's gaps of these glasses can miss those of real films by about 2 eV either way. Silica's is 9.9 eV against a measured 8.9 (Afanas'ev and Stesmans, 2000), and MgO's barriers on GaN are 2.3 eV for holes and 0.1 for electrons, against a measured 1.2 and 2.8 (Supardan and colleagues, 2019)."], "quench_ps": 13.8, "partly_crystallised": false, "density_g_cm3": 6.457, "optical_permittivity_zz": 5.77, "gap_ev": {"r2scan": 2.634, "hse06": 3.454, "dielectric_dependent_pbe0": 3.615, "dielectric_dependent_pbe0_with_vibrations": 3.139}, "cations": {"Hf": {"anions_around": 6.5, "median_bond_angstrom": 2.129}, "Nb": {"anions_around": 5.524, "median_bond_angstrom": 2.005}}, "largest_force_left_ev_angstrom": 0.048, "structure_from_learned_potential": {"lattice_angstrom": [[11.257, 0.0, 0.0], [0.0, 11.257, 0.0], [0.0, 0.0, 11.257]], "sites_fractional": [["O", 0.1846, 0.8942, 0.6277], ["O", 0.8959, 0.5109, 0.6102], ["O", 0.4085, 0.8238, 0.7947], ["O", 0.5999, 0.7177, 0.1321], ["O", 0.5656, 0.8513, 0.5776], ["O", 0.6894, 0.4666, 0.525], ["Hf", 0.7946, 0.2709, 0.333], ["Nb", 0.73, 0.9995, 0.8039], ["Nb", 0.5726, 0.3757, 0.1403], ["Hf", 0.3444, 0.9347, 0.1651], ["Hf", 0.1866, 0.7008, 0.2608], ["Hf", 0.4435, 0.6123, 0.0869], ["Nb", 0.8232, 0.1066, 0.1066], ["N", 0.6972, 0.2064, 0.1509], ["O", 0.731, 0.4346, 0.0892], ["O", 0.8121, 0.7993, 0.0857], ["Nb", 0.0789, 0.8793, 0.7573], ["N", 0.1962, 0.3968, 0.973], ["O", 0.7964, 0.8105, 0.4213], ["Nb", 0.9713, 0.8053, 0.4669], ["O", 0.4049, 0.0447, 0.3041], ["O", 0.9841, 0.4806, 0.1025], ["Nb", 0.2495, 0.2169, 0.9839], ["Hf", 0.5564, 0.7474, 0.7278], ["O", 0.3018, 0.4665, 0.7459], ["O", 0.3732, 0.7338, 0.5539], ["N", 0.1821, 0.706, 0.7574], ["O", 0.9939, 0.0285, 0.7252], ["O", 0.6777, 0.1235, 0.3882], ["O", 0.7697, 0.4122, 0.8011], ["Nb", 0.6269, 0.0098, 0.508], ["Nb", 0.1628, 0.4489, 0.1301], ["O", 0.1159, 0.339, 0.5514], ["Nb", 0.2149, 0.7215, 0.5888], ["O", 0.6441, 0.3625, 0.3276], ["O", 0.9015, 0.4154, 0.3473], ["N", 0.9412, 0.6377, 0.4266], ["O", 0.7379, 0.6869, 0.6659], ["Hf", 0.0261, 0.8123, 0.0401], ["O", 0.3346, 0.6045, 0.9228], ["O", 0.9934, 0.5117, 0.8342], ["N", 0.9259, 0.1751, 0.2364], ["O", 0.5166, 0.9792, 0.1135], ["Nb", 0.2819, 0.3686, 0.5589], ["O", 0.2862, 0.0845, 0.0903], ["O", 0.3742, 0.7931, 0.0473], ["N", 0.1597, 0.8977, 0.9092], ["Hf", 0.7162, 0.8042, 0.2502], ["N", 0.8003, 0.618, 0.92], ["N", 0.2739, 0.5709, 0.1607], ["Hf", 0.4883, 0.193, 0.7342], ["N", 0.591, 0.6587, 0.4143], ["O", 0.1317, 0.6732, 0.9841], ["Nb", 0.0256, 0.0438, 0.2778], ["N", 0.9771, 0.772, 0.628], ["O", 0.101, 0.5233, 0.3091], ["O", 0.2143, 0.2914, 0.172], ["N", 0.3161, 0.2908, 0.4102], ["N", 0.9705, 0.9913, 0.4342], ["N", 0.0068, 0.715, 0.1999], ["Hf", 0.0222, 0.4746, 0.4778], ["N", 0.5983, 0.0766, 0.8275], ["N", 0.49, 0.4455, 0.011], ["O", 0.5051, 0.0844, 0.5772], ["O", 0.1736, 0.5607, 0.5447], ["O", 0.1798, 0.8541, 0.164], ["Nb", 0.5736, 0.0821, 0.2271], ["Nb", 0.5453, 0.4865, 0.3982], ["Nb", 0.9282, 0.5767, 0.2466], ["Nb", 0.2864, 0.781, 0.8993], ["N", 0.759, 0.0153, 0.6247], ["O", 0.954, 0.7925, 0.8599], ["Hf", 0.1689, 0.539, 0.8562], ["Nb", 0.6978, 0.7274, 0.9804], ["N", 0.843, 0.0506, 0.9304], ["Hf", 0.8937, 0.6463, 0.759], ["O", 0.5513, 0.6522, 0.9101], ["Hf", 0.7681, 0.63, 0.4982], ["O", 0.8509, 0.2516, 0.5042], ["N", 0.4756, 0.2315, 0.1946], ["O", 0.1418, 0.7721, 0.4262], ["Hf", 0.8535, 0.4451, 0.9668], ["O", 0.9784, 0.9718, 0.1311], ["O", 0.6475, 0.2573, 0.6465], ["Nb", 0.9582, 0.1652, 0.8627], ["N", 0.4995, 0.5077, 0.2373], ["O", 0.1785, 0.088, 0.3036], ["O", 0.5136, 0.5832, 0.6992], ["O", 0.5185, 0.3551, 0.7936], ["O", 0.8979, 0.2679, 0.9828], ["O", 0.9026, 0.2369, 0.7149], ["Nb", 0.4541, 0.4975, 0.8307], ["O", 0.4155, 0.4739, 0.4974], ["O", 0.7403, 0.9849, 0.1937], ["O", 0.6776, 0.8367, 0.8452], ["Nb", 0.4854, 0.7863, 0.4232], ["Nb", 0.771, 0.3572, 0.6473], ["Hf", 0.912, 0.0965, 0.5768], ["N", 0.1157, 0.1587, 0.9069], ["N", 0.5822, 0.9094, 0.3521], ["O", 0.7718, 0.6277, 0.2719], ["O", 0.3624, 0.7824, 0.3007], ["O", 0.3393, 0.2471, 0.6465], ["O", 0.3683, 0.1922, 0.8774], ["Nb", 0.3225, 0.2004, 0.2786]]}, "structure_after_r2scan": {"lattice_angstrom": [[11.334, 0.226, 0.113], [0.226, 11.338, 0.036], [0.113, 0.036, 11.068]], "sites_fractional": [["O", 0.1281, 0.8551, 0.5781], ["O", 0.8934, 0.5039, 0.605], ["O", 0.3919, 0.8322, 0.8066], ["O", 0.5966, 0.7281, 0.1361], ["O", 0.5619, 0.8588, 0.5832], ["O", 0.6924, 0.4697, 0.525], ["Hf", 0.7967, 0.2719, 0.3242], ["Nb", 0.7357, 0.9943, 0.8064], ["Nb", 0.5743, 0.3759, 0.1462], ["Hf", 0.3563, 0.9495, 0.1699], ["Hf", 0.1996, 0.7339, 0.2343], ["Hf", 0.4433, 0.6166, 0.0944], ["Nb", 0.8369, 0.1069, 0.102], ["N", 0.7023, 0.203, 0.1552], ["O", 0.7363, 0.4202, 0.0979], ["O", 0.8095, 0.8014, 0.076], ["Nb", 0.0552, 0.8474, 0.7436], ["N", 0.194, 0.3998, 0.9726], ["O", 0.8073, 0.8059, 0.4157], ["Nb", 0.9817, 0.7941, 0.4661], ["O", 0.4059, 0.0493, 0.3136], ["O", 0.9852, 0.4818, 0.0999], ["Nb", 0.2492, 0.2262, 0.9847], ["Hf", 0.5447, 0.7564, 0.7344], ["O", 0.3005, 0.4736, 0.7475], ["O", 0.3723, 0.7439, 0.5517], ["N", 0.1802, 0.7121, 0.747], ["O", 0.0074, 0.0195, 0.709], ["O", 0.6802, 0.124, 0.3906], ["O", 0.7815, 0.4168, 0.7972], ["Nb", 0.6303, 0.0126, 0.5139], ["Nb", 0.169, 0.4565, 0.1403], ["O", 0.1227, 0.3293, 0.5526], ["Nb", 0.2201, 0.699, 0.573], ["O", 0.6369, 0.3575, 0.3348], ["O", 0.8873, 0.4185, 0.3432], ["N", 0.9523, 0.6261, 0.4208], ["O", 0.7197, 0.6755, 0.6691], ["Hf", 0.9889, 0.8169, 0.0269], ["O", 0.3268, 0.612, 0.9248], ["O", 0.9942, 0.5097, 0.8364], ["N", 0.9303, 0.1666, 0.2304], ["O", 0.5222, 0.9837, 0.1141], ["Nb", 0.2838, 0.3727, 0.5633], ["O", 0.2847, 0.0929, 0.099], ["O", 0.329, 0.7955, 0.0686], ["N", 0.1275, 0.8936, 0.8964], ["Hf", 0.7203, 0.8129, 0.2508], ["N", 0.7876, 0.6044, 0.9317], ["N", 0.2749, 0.5759, 0.1671], ["Hf", 0.4973, 0.2007, 0.7423], ["N", 0.5985, 0.6626, 0.416], ["O", 0.1223, 0.6814, 0.9818], ["Nb", 0.0501, 0.0378, 0.277], ["N", 0.942, 0.7486, 0.6234], ["O", 0.0957, 0.4791, 0.3038], ["O", 0.2333, 0.3012, 0.1684], ["N", 0.3328, 0.3018, 0.4137], ["N", 0.9785, 0.9809, 0.4242], ["N", 0.0197, 0.7205, 0.1925], ["Hf", 0.0191, 0.4521, 0.4701], ["N", 0.6142, 0.0888, 0.8399], ["N", 0.4926, 0.4545, 0.015], ["O", 0.509, 0.0909, 0.5874], ["O", 0.1739, 0.5421, 0.5462], ["O", 0.1803, 0.9139, 0.2254], ["Nb", 0.5841, 0.0845, 0.2286], ["Nb", 0.5486, 0.4904, 0.4067], ["Nb", 0.9368, 0.5849, 0.2459], ["Nb", 0.263, 0.7853, 0.9024], ["N", 0.7664, 0.0132, 0.6229], ["O", 0.9319, 0.7774, 0.8492], ["Hf", 0.1653, 0.54, 0.8604], ["Nb", 0.6889, 0.7243, 0.982], ["N", 0.8616, 0.0307, 0.9224], ["Hf", 0.8725, 0.6227, 0.7592], ["O", 0.5408, 0.6623, 0.9169], ["Hf", 0.774, 0.6322, 0.4995], ["O", 0.8591, 0.2506, 0.4983], ["N", 0.4815, 0.2325, 0.1947], ["O", 0.1518, 0.7315, 0.4077], ["Hf", 0.8607, 0.4316, 0.9752], ["O", 0.9799, 0.9693, 0.1237], ["O", 0.6531, 0.2613, 0.6476], ["Nb", 0.9711, 0.1464, 0.8517], ["N", 0.506, 0.5151, 0.2407], ["O", 0.1664, 0.1331, 0.3265], ["O", 0.5019, 0.5962, 0.703], ["O", 0.5205, 0.3655, 0.7916], ["O", 0.8948, 0.2509, 0.9761], ["O", 0.9059, 0.2278, 0.7122], ["Nb", 0.4497, 0.5054, 0.8339], ["O", 0.4163, 0.4859, 0.5052], ["O", 0.7443, 0.9848, 0.1898], ["O", 0.669, 0.838, 0.8454], ["Nb", 0.4924, 0.7926, 0.4244], ["Nb", 0.7765, 0.3539, 0.6434], ["Hf", 0.9171, 0.0895, 0.5676], ["N", 0.1237, 0.1609, 0.9033], ["N", 0.5899, 0.9155, 0.3557], ["O", 0.7806, 0.6346, 0.2565], ["O", 0.3782, 0.7883, 0.2972], ["O", 0.3466, 0.2558, 0.6566], ["O", 0.3782, 0.1998, 0.8877], ["Nb", 0.3274, 0.2056, 0.2856]]}, "run_times": ["r²SCAN and HSE06 on the channel's crystal in our DFT code (4 atoms): 11 s on 16 vCPUs (Intel Xeon).", "melt and quench of the insulator on the channel with PET-MAD, 10 runs (281 atoms): 841 to 1,928 s each on 16 vCPUs (AMD EPYC, Intel Xeon).", "r²SCAN relaxation of the stack in our DFT code, 10 runs (371 atoms): 485 to 1,238 s each on 16 vCPUs (AMD EPYC, Intel Xeon).", "melt, quench and vibrations of the glass with PET-MAD, on its energy's gradient, 6 runs (105 atoms): 4,438 to 4,588 s each on 4 vCPUs (AMD EPYC).", "r²SCAN relaxation of the glass in our DFT code, 6 runs (105 atoms): 163 to 888 s each on 16 vCPUs (AMD EPYC, Intel Xeon).", "levels of the glass in our DFT code, once with HSE06 and twice with dielectric-dependent PBE0, 6 runs (105 atoms): 333 to 577 s each on 16 vCPUs (AMD EPYC, Intel Xeon)."]}